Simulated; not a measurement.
{"formula": "Tm2Ni2Sn", "space_group": "P4/mbm", "property": "Bader charges", "method": {"name": "r²SCAN, with Bader's analysis of the density", "program": "our DFT code", "known_error": "In our tests on ten compounds of lanthanides with 4f in the core, our DFT code's charge on the lanthanide was 0.03 to 0.08 e higher than VASP's, and no other element's differed by more."}, "notes": ["A Bader charge is not an oxidation state: in a salt it's usually smaller, and in an alloy it also counts how the atoms share the space.", "Our own script averages the atoms' charges, and gives any maximum of the density on a bond between two like atoms of a non-metal or metalloid to those atoms.", "Electrons between the atoms, as in an electride, count as an atom's unless the density has a maximum there.", "The values leave out spin–orbit coupling.", "The remaining notes are on the crystal's structure and ground state.", "A real form can lie above another if it is made at high pressure or temperature. DFT can also misrank two forms, as r²SCAN puts rutile above anatase, and hcp Co above bcc.", "Tm is calculated as trivalent, with its 4f electrons held in the core, so their moment and levels are left out. Its PAW file is pslibrary's, regenerated with an added f projector that was set by agreement with VASP.", "The ground state's values with spin–orbit coupling are our DFT code's without it, plus the changes that VASP finds in r²SCAN, since our DFT code can't add it with our PAW files that hold 4f electrons in the core."], "structure": {"cell": {"a": 7.244, "c": 3.574}, "sites": [["Tm", "4g", 0.1726, 0.6726, 0], ["Ni", "4h", 0.3792, 0.8792, 0.5], ["Sn", "2b", 0, 0, 0.5]], "relaxed_in": "r²SCAN", "starting_structure": "a calculated one from the Materials Project"}, "values": {"mean_charges_e": {"Tm": 1.48, "Ni": -1.07, "Sn": -0.82}, "mean_basin_volumes_Å3": {"Tm": 15.2, "Ni": 18.2, "Sn": 27.0}}, "ground_state": {"method": "r²SCAN", "program": "our DFT code", "energy_above_hull_meV_per_atom": 18, "magnetic_order_without_4f_moments": "none"}, "notes_on_the_results": {"notes": ["The remaining notes are on the crystal's structure and ground state.", "The crystal lies 18 meV per atom above another structure of this formula, one built by analogy with a form of Tm₂Ni₂Pb, in space group Cmmm."]}, "run_times": {"this_property": ["Our DFT code, r²SCAN single point with Bader charges (10 atoms, 448 k-points): 34 s on 4 vCPUs (AMD EPYC)."]}}